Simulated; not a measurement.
{"material": "amorphous SiO₂/largely crystalline HfO₂ with an oxide layer of 75% Nb and 25% La", "family": "dipole layers between amorphous silica and largely crystalline hafnia", "design": {"dopant": "Nb", "codopant": "La", "share": 25}, "added_cations_1e14_per_cm2": {"La": 1.81, "Nb": 5.44}, "method": "Learned potentials made this structure. NEP89 quenched the two films, and PET-MAD relaxed them, and then, with every mass set to 25 u, melted the middle of the stack at 5000 K, held it at 3200 K for 4.5 ps, cooled it to 1400 K in 9 ps and then to 100 K, and relaxed it. r²SCAN at 500 eV (PAW, Γ point, dipole correction) then relaxed it for up to 12 steps, towards 0.12 eV/Å. Atoms tagged 0 stayed where the potentials put them, and those tagged 2 moved as one body. The undoped stacks' and crystalline oxides' values were calculated beforehand in the DFT code, with the same PAW files. A threshold shift is the vacuum step of a blank, which is the same stack with a layer of HfO₂, less this stack's.", "check_against_measurements": "This method missed its check: for six elements, differences between mean shifts were 0.32 V off, where 0.25 was allowed and predicting no change gives 0.44. That supports a large change's direction, and not its size. The other quantities are unchecked. No measured shift was compared for Nb.", "limits": "There is no silicon channel, gate metal or fixed charge, and the layer was put at the interface by hand. The potentials have no explicit long-range electrostatics. PET-MAD's energies favour large dipoles more than r²SCAN's do, so it probably exaggerates differences between layers. The slab's free faces can set its gap. The melt's height is fixed by an assumed volume for each oxide, which the added thickness mostly repeats.", "note": "This is one small glass. Its step scatters from glass to glass by 0.6 to 1.2 V, depending on the layer, so only the mean of many is a prediction. A state's shares are as the DFT code divides it among the atoms, and another division would give other shares.", "zero_of_the_shifts": "The blank only adds HfO₂ to HfO₂, which should shift nothing, yet its vacuum step lies 0.26 ± 0.05 V from that of the stack with no layer, for an unknown cause. So the zero of these shifts is unsure by about that much, and those from the blank were mostly more negative than the measured ones. This layer's mean shift is negative from the blank and positive from the stack with no layer, so the calculation doesn't show which way it moves a threshold.", "threshold_shift_of_all_cells_V": {"mean": -0.256, "standard_error": 0.071, "cells": 127, "mean_from_the_stack_with_no_layer": 0.009}, "r2SCAN": {"vacuum_step_hafnia_less_silica_eV": -1.431, "slab_gap_eV": 3.706, "highest_filled_state_shares": {"Si": 0.02, "O": 0.95, "Hf": 0.02, "La": 0.0, "Nb": 0.01}, "lowest_empty_state_shares": {"Si": 0.02, "O": 0.33, "Hf": 0.02, "La": 0.01, "Nb": 0.62}, "threshold_shift_V": -0.042, "largest_force_left_eV_per_angstrom": 0.366, "dopants": {"La": {"effective_coordination_number": 5.95, "oxygen_bond_angstrom": 2.504, "share_of_its_oxygens_on_Si": 0.14, "share_of_its_oxygens_on_Hf": 0.43}, "Nb": {"effective_coordination_number": 4.17, "oxygen_bond_angstrom": 1.882, "share_of_its_oxygens_on_Si": 0.23, "share_of_its_oxygens_on_Hf": 0.5}}, "Si_O_Si_bridges": 44, "oxygens_on_one_Si": 8, "O_O_bonds": 0}, "structure_from_the_learned_potentials": {"cell_angstrom": [10.5, 10.5, 30.0], "elements": "Si Si O O O O O Si O O Si O O O Si O O O Si O O Si Si O O O O Si O O O O Si O Si O Si O Si O O O O O Si O Si Si Si O O Si Si O O O O O O Si O O O O O Si O Si Si O Si O O O O Hf O Hf Hf Hf O O O O O O Hf Hf Hf O O O Hf Hf Hf O O O O O Hf O O O O Hf Hf O O Hf O Hf O O O Hf Hf O O O Hf Hf O O Hf O Hf Hf O Hf O Hf O O O O O O O O O O O O O La Nb O Nb O O O O O O O Nb O La Nb O Nb O O O O O Nb O O", "tags": "00011101010000001100100100011011000111101101111110000000010110110001011022212212211211211212211211212222111122221212121212111122212211111111222211111111111111111111111111", "positions_angstrom": [[7.484, 8.54, 6.381], [7.099, 0.85, 6.369], [1.597, 6.34, 6.038], [0.422, 6.132, 15.304], [4.964, 4.322, 12.074], [8.961, 7.739, 10.515], [4.735, 9.194, 9.047], [2.529, 1.194, 12.049], [6.748, 2.186, 5.503], [5.8, 0.161, 12.499], [2.865, 2.581, 6.506], [6.34, 3.605, 7.613], [8.898, 7.745, 6.427], [1.711, 3.65, 6.069], [1.023, 4.974, 6.68], [5.766, 0.5, 7.269], [4.161, 6.697, 12.099], [7.708, 4.351, 12.209], [5.43, 6.338, 6.144], [4.28, 2.982, 5.866], [6.342, 2.378, 11.207], [6.027, 9.98, 8.519], [9.657, 0.68, 8.199], [8.422, 10.032, 11.798], [5.428, 6.012, 7.759], [2.886, 7.628, 7.995], [1.308, 4.886, 8.282], [3.665, 5.192, 11.585], [0.982, 6.865, 10.766], [9.919, 5.189, 6.488], [6.342, 0.309, 9.877], [1.416, 9.347, 17.101], [6.574, 5.019, 8.396], [10.076, 2.051, 8.994], [5.82, 3.424, 6.072], [1.503, 3.338, 10.224], [5.515, 1.002, 11.109], [4.366, 8.32, 14.296], [1.548, 8.219, 11.461], [6.456, 7.503, 5.714], [3.899, 1.158, 11.096], [9.512, 5.182, 10.453], [7.07, 8.876, 7.929], [0.293, 9.219, 11.558], [6.365, 3.975, 11.37], [6.476, 4.772, 9.963], [9.31, 4.328, 11.837], [3.447, 7.241, 13.486], [9.408, 9.276, 10.76], [3.097, 2.569, 8.105], [2.08, 8.963, 5.909], [1.762, 10.338, 6.739], [2.645, 7.499, 6.39], [8.332, 1.097, 7.389], [2.472, 10.2, 8.183], [7.482, 9.965, 5.569], [10.321, 6.966, 8.439], [2.646, 8.811, 10.438], [4.007, 6.961, 5.701], [10.074, 6.63, 10.028], [2.494, 0.186, 13.327], [2.395, 1.121, 5.985], [9.442, 10.054, 9.345], [3.497, 4.822, 9.955], [0.201, 0.15, 7.069], [9.241, 6.435, 7.318], [7.943, 5.784, 8.009], [0.355, 2.252, 10.433], [3.154, 8.936, 8.917], [1.23, 1.026, 11.036], [2.431, 3.92, 9.075], [5.884, 4.93, 5.416], [5.643, 4.105, 22.567], [5.645, 7.605, 22.56], [8.171, 0.611, 22.761], [0.53, 7.561, 20.489], [8.168, 7.61, 22.758], [4.386, 0.605, 24.144], [5.344, 0.508, 20.429], [9.636, 4.107, 24.156], [2.916, 7.602, 22.751], [8.008, 1.363, 14.258], [1.717, 4.025, 18.904], [0.396, 0.618, 22.563], [1.842, 7.496, 18.963], [9.614, 9.087, 20.196], [4.388, 4.103, 24.15], [2.04, 1.633, 14.738], [2.658, 9.391, 18.762], [5.676, 2.357, 24.524], [8.793, 6.316, 17.545], [0.392, 4.105, 22.573], [9.636, 7.608, 24.145], [8.162, 2.428, 19.274], [5.439, 4.069, 20.331], [3.237, 2.351, 24.579], [1.594, 9.387, 20.838], [4.251, 2.335, 20.727], [0.428, 9.36, 24.507], [5.784, 2.804, 15.684], [1.805, 9.356, 23.04], [0.394, 7.604, 22.563], [2.92, 0.608, 22.754], [3.238, 9.353, 24.565], [6.792, 2.405, 20.849], [0.146, 0.582, 20.446], [2.792, 2.318, 19.303], [8.787, 9.254, 17.185], [8.487, 5.863, 24.578], [9.64, 0.609, 24.148], [5.647, 0.615, 22.565], [1.801, 2.355, 23.053], [7.092, 7.6, 19.094], [5.676, 9.356, 24.512], [1.499, 5.792, 20.997], [7.052, 5.858, 23.05], [5.048, 1.557, 17.097], [8.168, 4.108, 22.77], [1.64, 3.615, 15.222], [3.238, 5.858, 24.576], [5.595, 7.536, 20.451], [7.055, 9.36, 23.048], [1.56, 2.396, 20.941], [9.604, 2.379, 20.753], [8.025, 9.536, 19.015], [4.371, 3.347, 18.373], [4.385, 7.602, 24.14], [1.8, 5.852, 23.052], [8.489, 9.358, 24.576], [0.312, 4.134, 20.429], [0.427, 5.86, 24.524], [7.052, 2.359, 23.055], [4.317, 9.113, 20.168], [4.456, 5.912, 19.792], [9.218, 0.707, 18.995], [1.525, 0.701, 18.985], [6.764, 5.774, 20.936], [6.784, 9.455, 20.884], [9.337, 4.095, 19.0], [5.764, 10.313, 16.335], [8.489, 2.358, 24.584], [5.676, 5.856, 24.516], [0.428, 2.355, 24.527], [2.917, 4.104, 22.767], [9.749, 2.797, 11.489], [3.039, 5.748, 17.952], [7.62, 2.832, 15.497], [0.274, 1.008, 15.476], [5.191, 8.542, 15.991], [8.06, 2.312, 17.178], [2.348, 2.542, 12.935], [7.248, 8.841, 14.31], [2.08, 7.937, 12.945], [6.325, 7.2, 16.253], [4.013, 0.641, 18.737], [2.288, 5.04, 12.378], [8.139, 5.745, 19.085], [8.145, 4.505, 15.186], [8.676, 6.838, 15.265], [7.431, 10.322, 13.339], [10.133, 4.922, 13.08], [10.369, 9.821, 16.215], [10.107, 8.778, 14.804], [9.542, 6.139, 20.34], [6.865, 4.215, 18.897], [3.352, 1.429, 16.209], [6.622, 0.703, 18.864], [1.347, 5.074, 14.14], [3.033, 6.131, 14.616], [3.952, 8.261, 17.422]]}, "structure_after_r2SCAN": {"cell_angstrom": [10.5, 10.5, 30.0], "elements": "Si Si O O O O O Si O O Si O O O Si O O O Si O O Si Si O O O O Si O O O O Si O Si O Si O Si O O O O O Si O Si Si Si O O Si Si O O O O O O Si O O O O O Si O Si Si O Si O O O O Hf O Hf Hf Hf O O O O O O Hf Hf Hf O O O Hf Hf Hf O O O O O Hf O O O O Hf Hf O O Hf O Hf O O O Hf Hf O O O Hf Hf O O Hf O Hf Hf O Hf O Hf O O O O O O O O O O O O O La Nb O Nb O O O O O O O Nb O La Nb O Nb O O O O O Nb O O", "tags": "00011101010000001100100100011011000111101101111110000000010110110001011022212212211211211212211211212222111122221212121212111122212211111111222211111111111111111111111111", "positions_angstrom": [[7.484, 8.54, 6.381], [7.099, 0.85, 6.369], [1.597, 6.34, 6.038], [0.911, 5.885, 15.088], [5.032, 4.298, 12.006], [8.975, 7.688, 10.516], [4.735, 9.194, 9.047], [2.584, 1.304, 12.008], [6.748, 2.186, 5.503], [5.787, 0.095, 12.442], [2.865, 2.581, 6.506], [6.34, 3.605, 7.613], [8.898, 7.745, 6.427], [1.711, 3.65, 6.069], [1.023, 4.974, 6.68], [5.766, 0.5, 7.269], [4.238, 6.681, 11.74], [7.804, 4.354, 12.208], [5.43, 6.338, 6.144], [4.28, 2.982, 5.866], [6.482, 2.354, 11.27], [6.027, 9.98, 8.519], [9.657, 0.68, 8.199], [8.307, 9.925, 11.714], [5.428, 6.012, 7.759], [2.886, 7.628, 7.995], [1.308, 4.886, 8.282], [3.802, 5.151, 11.349], [0.996, 6.861, 10.749], [9.919, 5.189, 6.488], [6.335, 0.354, 9.844], [1.812, 8.807, 16.487], [6.574, 5.019, 8.396], [10.076, 2.051, 8.994], [5.82, 3.424, 6.072], [1.53, 3.333, 10.202], [5.566, 1.03, 11.115], [4.624, 8.123, 13.914], [1.551, 8.222, 11.432], [6.456, 7.503, 5.714], [3.968, 1.368, 11.086], [9.564, 5.137, 10.401], [7.07, 8.876, 7.929], [0.29, 9.217, 11.522], [6.464, 3.952, 11.361], [6.542, 4.755, 9.961], [9.402, 4.3, 11.79], [3.595, 7.113, 13.195], [9.383, 9.243, 10.74], [3.097, 2.569, 8.105], [2.08, 8.963, 5.909], [1.762, 10.338, 6.739], [2.645, 7.499, 6.39], [8.332, 1.097, 7.389], [2.472, 10.2, 8.183], [7.482, 9.965, 5.569], [10.321, 6.966, 8.439], [2.64, 8.839, 10.426], [4.007, 6.961, 5.701], [10.095, 6.608, 10.013], [2.739, 0.269, 13.244], [2.395, 1.121, 5.985], [9.448, 10.039, 9.332], [3.613, 4.734, 9.77], [0.201, 0.15, 7.069], [9.241, 6.435, 7.318], [7.943, 5.784, 8.009], [0.39, 2.232, 10.409], [3.154, 8.936, 8.917], [1.298, 1.03, 11.013], [2.434, 3.885, 9.02], [5.884, 4.93, 5.416], [6.093, 3.516, 21.917], [6.096, 7.017, 21.91], [8.621, 0.023, 22.111], [1.001, 6.978, 19.839], [8.618, 7.021, 22.108], [4.837, 0.016, 23.494], [5.757, -0.094, 19.825], [10.086, 3.519, 23.506], [3.367, 7.013, 22.101], [8.44, 0.972, 13.957], [2.224, 3.463, 18.25], [0.846, 0.029, 21.913], [2.286, 6.939, 18.281], [10.082, 8.535, 19.584], [4.838, 3.514, 23.5], [2.292, 1.526, 14.776], [3.12, 8.846, 18.144], [6.127, 1.768, 23.874], [9.313, 5.836, 17.034], [0.842, 3.517, 21.923], [10.087, 7.02, 23.495], [8.612, 1.882, 18.684], [5.867, 3.515, 19.679], [3.687, 1.762, 23.929], [2.05, 8.797, 20.194], [4.68, 1.74, 20.092], [0.878, 8.771, 23.857], [6.0, 2.416, 15.002], [2.255, 8.767, 22.39], [0.844, 7.015, 21.913], [3.371, 0.02, 22.104], [3.688, 8.764, 23.915], [7.25, 1.816, 20.206], [0.607, 0.016, 19.792], [3.284, 1.738, 18.57], [9.137, 8.597, 16.625], [8.937, 5.274, 23.928], [10.09, 0.02, 23.498], [6.097, 0.027, 21.915], [2.251, 1.767, 22.403], [7.503, 7.03, 18.473], [6.126, 8.768, 23.862], [1.959, 5.215, 20.342], [7.503, 5.269, 22.4], [5.66, 1.115, 16.622], [8.618, 3.52, 22.12], [2.184, 3.55, 15.275], [3.688, 5.269, 23.926], [5.982, 6.92, 19.802], [7.505, 8.771, 22.398], [2.02, 1.806, 20.253], [10.057, 1.779, 20.13], [8.45, 8.95, 18.476], [5.026, 2.76, 17.853], [4.835, 7.014, 23.49], [2.25, 5.264, 22.402], [8.939, 8.77, 23.926], [0.814, 3.532, 19.778], [0.877, 5.271, 23.874], [7.503, 1.77, 22.405], [4.737, 8.536, 19.606], [4.91, 5.327, 19.119], [9.673, 0.148, 18.286], [1.992, 0.123, 18.346], [7.217, 5.228, 20.312], [7.234, 8.869, 20.269], [9.828, 3.505, 18.364], [6.273, 10.014, 15.455], [8.939, 1.769, 23.934], [6.126, 5.268, 23.866], [0.879, 1.766, 23.877], [3.367, 3.516, 22.117], [9.79, 2.756, 11.48], [3.313, 5.21, 17.084], [7.836, 2.5, 14.981], [0.587, 0.776, 15.439], [5.744, 8.1, 15.419], [7.915, 1.75, 16.664], [2.207, 2.61, 12.955], [7.473, 8.332, 13.9], [2.207, 7.877, 12.856], [6.672, 6.596, 15.638], [4.52, 0.036, 18.116], [2.404, 5.013, 12.112], [8.611, 5.212, 18.529], [8.56, 4.114, 14.946], [9.082, 6.493, 14.805], [7.361, 10.054, 13.314], [10.299, 4.885, 12.988], [10.716, 9.435, 15.826], [10.404, 8.596, 14.304], [10.001, 5.551, 19.783], [7.382, 3.698, 18.329], [3.682, 1.248, 16.134], [7.036, 0.047, 18.256], [1.678, 4.756, 13.902], [3.36, 5.907, 14.286], [4.516, 7.925, 16.847]]}, "run_times": ["melt and quench of 2 cells with the learned potential PET-MAD, 64 runs (170 atoms): 2,543 to 5,488 s each on 4 vCPUs (AMD EPYC, Intel Xeon).", "r²SCAN relaxation, 128 runs (170 atoms): 110 to 845 s each on 16 vCPUs (AMD EPYC, Intel Xeon).", "HSE06 single point, 4 runs (170 atoms): 463 to 545 s each on 16 vCPUs (AMD EPYC)."]}